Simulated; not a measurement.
{"formula": "Sn2NbCl8", "space_group": "C2/m", "property": "effective masses", "method": {"name": "r²SCAN+rVV10 without spin–orbit coupling or phonons, as the bare bands' conductivity masses, averaged over each edge's carriers at 300 K", "program": "The DFT code and BoltzTraP2 26.3.1"}, "notes": ["The layers lie in the ab plane.", "A carrier's mass is the harmonic mean over directions.", "The distance to the next band is the least at one k-point, among the states within 0.1 eV of the edge.", "The masses are averaged over magnetic domains.", "Spin–orbit coupling on its heavy atoms can change the masses markedly.", "The moments are held in their order, which a real crystal may have lost at 300 K. Another order, even of nearly the same energy, can halve or double a heavy mass.", "Values are capped at 50 mₑ. A heavier mass is only rough, and the interpolation's noise can make it far too light.", "The remaining notes are on the crystal's structure and ground state.", "Without a U, the gap in r²SCAN+rVV10 of a compound with moments on an open d shell can be several times too narrow.", "r²SCAN+rVV10 can choose the wrong magnetic order, or give one to a crystal that really has none."], "caution": "Some of these results are doubtful; see the notes after them.", "structure": {"cell": {"a": 12.043, "b": 8.914, "c": 6.07, "beta": 109.89}, "sites": [["Sn", "4i", 0.3578, 0, 0.7126], ["Nb", "2a", 0, 0, 0], ["Cl", "4i", 0.1141, 0, 0.7541], ["Cl", "4i", 0.4083, 0, 0.1707], ["Cl", "8j", 0.134, 0.1869, 0.2505]], "relaxed_in": "r²SCAN+rVV10", "starting_structure": "a calculated one from the Alexandria database"}, "values": {"electron_mass_mₑ": 3.3, "electron_masses_by_direction_mₑ": {"at 19° from [10−1]": 2.2, "at 19° from [101]": 3.6, "along b": 5.3}, "electron_mass_within_layers_mₑ": 3.5, "electron_density_of_states_mass_mₑ": 3.1, "effective_density_of_conduction_states_at_300_K_per_cm3": 1.4e+20, "distance_to_the_next_conduction_band_of_its_spin_eV": 0.07, "hole_mass_mₑ": 2.0, "hole_masses_by_direction_mₑ": {"along b": 1.1, "at 27° from [101]": 1.6, "at 12° from [10−1]": "over 50"}, "hole_mass_within_layers_mₑ": 1.9, "hole_density_of_states_mass_mₑ": 3.7, "effective_density_of_valence_states_at_300_K_per_cm3": 1.8e+20, "distance_to_the_next_valence_band_of_its_spin_eV": 1.49}, "ground_state": {"method": "r²SCAN+rVV10", "program": "dft", "energy_above_hull_meV_per_atom": 44, "magnetic_order": "antiferromagnetic"}, "notes_on_the_results": {"notes": ["Holes: 1.13 mₑ along b, 1.61 at 27° from [101] and 140 at 12° from [10−1], with a harmonic mean of 1.98. Within the layers the mass runs from 1.13 mₑ along b to 5.11 along a, with a harmonic mean of 1.85. Their density-of-states mass, with all bands and valleys, is 3.70 mₑ. At the edge's own wavevector, the next band of its spin lies 1.75 eV lower. Among the states within 0.1 eV of the edge, that vertical distance falls to about 1.49 eV.", "The gap of these bands, 0.50 eV, is well under HSE06's, 1.55, so their edges may be other states than the real ones, or have other shapes.", "The magnetic cell is twice as large as the crystal's primitive cell. That folds the bands, so the next band can be the same one, brought from another wavevector."], "on_the_method": {"known_error": "We have no test on magnets or on bands as narrow as its electrons', whose masses depend strongly on the functional, and whose real carriers often hop as small polarons."}}, "run_times": {"this_property": ["r²SCAN+rVV10 single point with band energies, 5 runs (22 atoms, 96 k-points, spin-polarised): from 56 s (bands at 53 k-points) to 3.3 min (bands at 280 k-points) on 16 vCPUs (Intel Xeon), summing to 11 min.", "BoltzTraP2, band interpolation and Boltzmann transport (22 atoms, 8 bands, 573 irreducible k-points): 7 s on 4 vCPUs (AMD EPYC).", "Together these used 2.9 vCPU-hours."]}}